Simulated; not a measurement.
{"formula": "Hg3Ta2(SO4)F10", "space_group": "Fdd2", "property": "spin–orbit splittings at the band edges", "method": {"name": "r²SCAN with spin–orbit coupling", "program": "dft", "known_error": "In our tests on 11 semiconductors with no atom heavier than tellurium, r²SCAN's split-off energies were typically 5% under the measured ones (in Carrier and Wei, arXiv:cond-mat/0403409), while its gaps are usually too narrow, and its spin splittings have had only one test against measurement (Sakano et al., arXiv:1205.3005)."}, "notes": ["The bands, and so the gap, were made self-consistent with spin–orbit coupling, with no atom moved.", "Coordinates of k are in the reciprocal axes of the conventional cell.", "The remaining notes are on the crystal's structure and ground state.", "In a wide-gap oxide of Ti, V, Nb, Ta, Mo or W, the gap in r²SCAN+rVV10 is typically 0 to 15% below the measured edge of absorption, by our tests."], "structure": {"cell": {"a": 15.735, "b": 18.003, "c": 8.791}, "sites": [["Hg", "8a", 0, 0, 0], ["Hg", "16b", 0.1142, 0.1003, 0.9604], ["Ta", "16b", 0.0579, 0.3047, 0.7286], ["S", "8a", 0, 0, 0.5848], ["O", "16b", 0.041, 0.4444, 0.1801], ["O", "16b", 0.0628, 0.0365, 0.4807], ["F", "16b", 0.0446, 0.1995, 0.7323], ["F", "16b", 0.0607, 0.1848, 0.2272], ["F", "16b", 0.064, 0.3045, 0.9449], ["F", "16b", 0.0666, 0.3072, 0.5145], ["F", "16b", 0.0748, 0.4088, 0.7337]], "relaxed_in": "r²SCAN+rVV10", "starting_structure": "a calculated one from the Materials Project"}, "values": {"r²SCAN_gap_without_the_coupling_eV": 3.04, "r²SCAN_gap_with_the_coupling_eV": 3.05, "valence_top_at": "near k = (0.01, 0.01, 0.39)", "conduction_bottom_at": "Γ", "valence_spin_splitting_meV": 0, "conduction_spin_splitting_meV": 0, "conduction_spin_splitting_coefficient_α_eV_Å": 0.1}, "ground_state": {"method": "r²SCAN+rVV10", "program": "dft", "energy_above_hull_meV_per_atom": 0, "magnetic_order": "none"}, "notes_on_the_results": {"notes": ["Without the coupling, neither edge is a threefold level that lies clear of the other bands, so no split-off energy is given.", "Spins at the valence edge: the band's two branches lie within 1 meV of each other. The edge is a valley away from the k-points at which time reversal makes them meet, so it has no linear coefficient.", "Spins at the conduction edge: the band's two branches lie within 1 meV of each other. Near Γ they part by 2αk, with a linear coefficient α of 0.10 eV Å along [0 1 0], 0.06 along [1 0 0], and next to nothing at right angles to both. The spins circle round the point at right angles to k, in Rashba's pattern. Their component along any one axis makes up at most 74% of their squared length, with each direction of k weighted by its splitting squared. Rashba's pattern makes up 94% of the spins' squared length, with the same weights."]}, "run_times": {"this_property": ["r²SCAN single point (40 atoms, 3×3×3 k-mesh): 36 s on 4 vCPUs (AMD EPYC).", "r²SCAN single point (40 atoms, 60 k-points): 25 s on 16 vCPUs (AMD EPYC).", "r²SCAN single point with band energies, 6 runs (40 atoms, 3×3×3 k-mesh): from 17 s (bands at 13 k-points) to 36 s (bands at 33 k-points) on 16 vCPUs (AMD EPYC), summing to 2.7 min.", "r²SCAN+SOC single point with band energies (40 atoms, 3×3×3 k-mesh, with a search for the band edges over many further k-points): 3.5 min on 16 vCPUs (AMD EPYC).", "Together these used 1.8 vCPU-hours."]}}